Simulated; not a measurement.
{"formula": "Be3Mn4Si3O12Se", "space_group": "P-43n", "property": "refractive index and optical absorption", "method": {"name": "r²SCAN+U by independent particles, moved to HSE06's gap, without excitons, local fields, phonons or spin–orbit coupling", "program": "dft", "known_error": "We have no test on magnets, and in our tests on 54 other crystals with direct gaps over 1.2 eV, it missed the refractive index measured below the gap by 3% on average."}, "notes": ["In a magnet one shift for all transitions is crude, and those within an ion's own shell, which colour many such crystals, are missing. Its magnetic order, with its orbitals, has less symmetry than the given structure, and so adds to any difference between polarisations. Domains, or warmth, would average that part out.", "The onsets share the error of HSE06's gap. We have no test on such salts of divalent manganese, and in our tests on ten ionic halides without moments, to which it gave 4 to 6 eV, HSE06 was 1.1 to 2.6 eV narrower than the measured band gap.", "The remaining notes are on the crystal's structure and ground state.", "In our tests on oxides, the gap in r²SCAN with a U missed measured ones by 0.5 eV on average, and was about as often too wide as too narrow.", "r²SCAN+U can choose the wrong magnetic order, or give one to a crystal that really has none."], "caution": "Some of these results are doubtful; see the notes after them.", "structure": {"cell": {"a": 8.351}, "sites": [["Be", "6c", 0.25, 0.5, 0], ["Mn", "8e", 0.1774, 0.1774, 0.1774], ["Si", "6d", 0.25, 0, 0.5], ["O", "24i", 0.0793, 0.3578, 0.6425], ["Se", "2a", 0, 0, 0]], "relaxed_in": "r²SCAN+U (U = 1.7 eV on Mn)", "starting_structure": "a calculated one from the Materials Project"}, "values": {"refractive_index_at_long_wavelengths": 1.75, "electronic_permittivity": 3.05, "refractive_index_at_589_nm": 1.78, "abbe_number": 38, "onset_of_direct_absorption_at_1_per_μm_eV": 4.66, "onset_above_band_gap_eV": 0.12, "onset_of_direct_absorption_at_10_per_μm_eV": 5.62, "direct_absorption_at_589_nm_per_μm": 0, "efficiency_of_an_ideal_solar_cell_0.5_μm_thick_by_direct_absorption_percent": 0.0}, "ground_state": {"method": "r²SCAN+U", "program": "dft", "energy_above_hull_meV_per_atom": 0, "magnetic_order": "antiferromagnetic"}, "notes_on_the_results": {"notes": ["Every transition is moved up by 0.80 eV, which makes the least direct gap 4.57 eV, as in HSE06. The band gap in HSE06 is 4.54 eV, and without phonons nothing is absorbed between the two.", "The transition across r²SCAN+U's least direct gap, at Γ, is allowed: its Kane energy 2|p|²/m is 1.13 eV, as a mean over polarisations.", "Some polarisation reaches 1 per μm at 4.62 eV, and at 4.86 eV all of them do, a spread of 0.25 eV.", "Up to 12 eV, the mean ε₂, smoothed by 0.1 eV, has peaks of 2.5 at 5.9 eV, 2.6 at 8.5 eV and 2.8 at 9.4 eV.", "The order of its spins splits polarisations that the given structure makes alike, so the spread of the onsets is unsure, and the birefringence may owe something to that order."]}, "run_times": {"this_property": ["HSE06 single point with band energies (46 atoms, 3×3×3 k-mesh, bands at 6 k-points, spin-polarised): 1.8 min on 32 vCPUs (AMD EPYC).", "r²SCAN+U single point with independent-particle optics (46 atoms, 5×5×5 k-mesh, 335 bands, k·p interpolation between the k-points, spin-polarised): 4.8 min on 16 vCPUs (AMD EPYC).", "r²SCAN+U single point with independent-particle optics (46 atoms, 5×5×5 k-mesh, 1 k-point for the optics, 116 empty bands, spin-polarised): 3.3 min on 16 vCPUs (AMD EPYC).", "Together these used 3.1 vCPU-hours."]}}